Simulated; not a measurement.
{"formula": "LaRhGe", "space_group": "P2_1/c", "property": "Bader charges", "method": {"name": "r²SCAN, with Bader's analysis of the density", "program": "our DFT code", "known_error": "In our tests on over 100 crystals, our DFT code's and VASP's mean charges of an element differed by 0.01 e in the median, and by about 0.3 e at most, in perchlorates, where our DFT code's match a calculation with all the electrons."}, "notes": ["A Bader charge is not an oxidation state: in a salt it's usually smaller, and in an alloy it also counts how the atoms share the space.", "Our own script averages the atoms' charges, and gives any maximum of the density on a bond between two like atoms of a non-metal or metalloid to those atoms.", "Electrons between the atoms, as in an electride, count as an atom's unless the density has a maximum there."], "values": {"mean_charges_e": {"La": 1.47, "Rh": -1.04, "Ge": -0.44}, "mean_basin_volumes_Å3": {"La": 22.4, "Rh": 22.2, "Ge": 21.1}}, "structure": {"cell": {"a": 6.136, "b": 6.447, "c": 7.915, "beta": 122.97}, "sites": [["La", "4e", 0.2136, 0.1363, 0.4143], ["Rh", "4e", 0.3601, 0.6055, 0.3146], ["Ge", "4e", 0.2525, 0.6227, 0.5712]], "relaxed_in": "r²SCAN", "starting_structure": "a calculated one from the Alexandria database"}, "ground_state": {"method": "r²SCAN", "program": "our DFT code", "energy_above_hull_meV_per_atom": 0, "magnetic_order": "none"}, "run_times": {"this_property": ["Our DFT code, r²SCAN single point with Bader charges (12 atoms, 336 k-points): 17 s on 16 vCPUs (AMD EPYC)."]}}